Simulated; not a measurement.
{"film": "amorphous InGaZnO₄ (cooled at 270 K/ps)", "defect": "one added H", "method": "Plane-wave PAW DFT in VASP 6.6.1, with the potentials In_d, Ga_d_GW, Zn, O and H, at 450 eV, in a periodic amorphous cell of about 72 metal atoms, made self-consistent at the one k-point (¼, ¼, ¼). Each run begins with a rough one in PBEsol, which in a charged cell gives a BRMIX warning, as it starts from neutral atoms. Every run is a single point at a structure that r²SCAN relaxed in our DFT code, in a cell that a learned potential had quenched. A defect's structure is a minimum from a search about one site. It needn't be the lowest there, nor its charge the stable one. The cell has one defect for about 100 O, and a uniform background cancels any charge. Its O are matched to the perfect film's by the least movement, which also names any vacant site, and a distance from the defect is from the nearest of that site and its H. r²SCAN and LAK are meta-GGAs, and HSE06 is a screened hybrid. A shift is a core electron's binding energy, as XPS sees it, less its element's mean in the perfect cell. An initial-state shift has no hole, and is that of the depth of r²SCAN's 1s level, for the metals too. A shift with the hole comes from the cost in total energy of taking an electron from one atom's O 1s, In 3d, Ga 2p or Zn 2p shell and out of the cell, while the valence electrons relax, without spin, and the atoms and the other core electrons are held. That cost less the 1s level's depth is set against its mean over eight O, or two atoms of that metal, drawn at random from the perfect cell, and the difference is added to the initial-state shift. A defect's cell is aligned with the perfect one on the levels of the half of the atoms that lie furthest from the defect. The atoms described are any hydroxyl's O, the nearest metal to any H on metal and, where electrons are trapped, the nearby metal or pair of metals whose spheres gain most s electrons in r²SCAN. Beside an H, those must also match the metals that hold the electrons in our DFT code. If that leaves no O or no metal, the most changed one is added, which is that within 4 Å whose 1s level the defect moves most, up or down. In, Ga and Zn count as bonded to O within 2.65, 2.35 and 2.5 Å, and to H within 2.45, 2.2 and 2.25, and H to O within 1.3.", "film's_making": "The film is modelled by 8 cubic, periodic and stoichiometric cells of 168 atoms, with no surface and no hydrogen of their own. A learned potential cooled each from a melt, at 270 K/ps from 1,900 to 700 K, at no pressure. r²SCAN relaxed the cells to zero pressure, though a cube keeps a shear stress of about 1 GPa, and aged them: it put a vacancy (neutral, and +2) or a proton at each O, or a hydride beside each metal atom, relaxed, undid that and relaxed again, and kept any form that was over 0.04 eV lower with no O–O or metal–metal bond. A wider search can still find lower ones. A sputtered or ALD film isn't made so, and its structure may differ.", "known_errors": "An initial-state shift can have the wrong sign beside a defect: in our first 450 or so defects, r²SCAN's hole added 0.4 to 1.0 eV at a hydroxyl, and took 0.3 to 1.0 eV from a metal with trapped electrons, 0.2 ± 0.1 from a hydride's metal and 0.1 ± 0.2 from an O beside a vacancy. Beside a charged defect that was alone, with no free carriers, the shifts would be roughly 0.2 eV higher for each positive charge and lower for each negative one, which can be 100% of them, and that isn't added. The few drawn atoms leave the zero of the shifts with a hole unsure by about 0.04 eV, or 8% of a shift of 0.5 eV. In five defects' cells, a cutoff of 600 eV or four k-points moved r²SCAN's shifts by at most 0.01 eV, or 2% of their mean size. Between gases, such shifts were within about 5% of those of PySCF with all electrons, though each metal had only two or three gases. No larger cell was tried, and no second code has repeated a film.", "lab_check": "Against hydroxyls' measured O 1s shifts in eight crystalline hydroxides and oxyhydroxides, r²SCAN's were 14% (0.16 eV) off on average, mostly too small, which passes our bar of 25%. LAK's and HSE06's were 12% off. In amorphous InGaZnO₄, ZnGa₂O₄ and ZnAl₂O₄, seven separations of O 1s from a metal's line, less the same in that metal's own oxide, were 92% (0.23 eV) off in r²SCAN, which misses that bar, though the sources themselves scatter by 0.1 to 0.3 eV. The shifts of metal–metal bonds in GaSe and InSe had the right sign and were 33% too small, but are too few for a test. No shift at a vacancy or a hydride was checked.", "series": "XPS shifts: added H atoms in amorphous InGaZnO₄ (cooled at 270 K/ps)", "cell": {"name": "cell 7, site 137", "atoms_with_no_defect": "In24 Ga24 Zn24 O96", "side_Å": 12.9, "film's_density_g/cm³": 5.75}, "charge": "+1", "hydrogen_is": "a hydroxyl", "atoms_within_4_Å_of_the_defect_or_described_below,_by_their_numbers_in_this_cell,_xyz_in_Å": "H 168: 0.00 0.00 0.00; O 137: -0.69 -0.67 0.16; O 141: 1.13 1.36 -1.12; Zn 65: -2.28 0.60 0.20; Zn 54: -0.34 -2.10 -1.28; Ga 42: 1.82 -0.16 -1.90; O 84: -1.15 2.17 1.01; O 135: 2.44 -1.10 -0.41; Zn 53: -0.43 2.65 -0.83; In 18: -0.92 -1.34 2.29; O 72: -1.88 1.42 -1.76; O 81: 1.29 -1.30 2.36; O 117: 0.61 -1.23 -2.69; In 15: 2.75 -0.02 1.32; O 125: 1.87 1.73 2.11; In 5: -0.07 2.07 2.72; Zn 61: 1.33 -3.05 1.41; O 107: 0.50 -3.57 -0.31; Ga 41: 2.43 2.62 -0.65; O 102: -2.91 -0.17 2.18; O 123: -0.47 0.27 3.68; O 155: -2.07 -2.90 1.49; O 138: -3.75 -0.97 -0.59; O 94: 1.19 3.81 -0.13", "about_this_form": ["The film doesn't go back once this defect is undone, so its changes include a lasting rearrangement."], "atoms": [{"line": "O 1s of atom 137", "is": "a hydroxyl's O", "neighbours_(and_how_many_O_each_metal_has)": "Zn at 2.04 Å (6 O), Zn at 2.06 Å (4 O), In at 2.24 Å (6 O); H at 0.975 Å", "from_the_defect_Å": 0.98, "in_the_perfect_film": "Zn at 1.98 Å (6 O), Zn at 2.00 Å (4 O), In at 2.17 Å (5 O), In at 2.18 Å (6 O)", "moved_from_there_Å": 0.25, "initial-state_shift_in_r²SCAN_eV": 1.06, "of_which_the_change_from_the_perfect_film_eV": 0.95, "shift_with_the_hole_eV": {"r²SCAN": 1.71, "LAK": 1.86, "HSE06": 1.72}}, {"line": "In 3d of atom 18", "is": "the most changed metal within 4 Å", "neighbours": "O at 2.10, 2.17, 2.20, 2.23, 2.24 and 2.32 Å; nearest metal Zn at 2.96 Å", "from_the_defect_Å": 2.81, "in_the_perfect_film": "O at 2.10, 2.18, 2.19, 2.21, 2.22 and 2.26 Å; nearest metal Zn at 3.02 Å", "moved_from_there_Å": 0.1, "initial-state_shift_in_r²SCAN_eV": 0.19, "of_which_the_change_from_the_perfect_film_eV": 0.28, "shift_with_the_hole_eV": {"r²SCAN": 0.17, "LAK": 0.21, "HSE06": 0.14}}], "other_atoms_within_4_Å": {"columns": "the atom (and its neighbours), its distance from the defect in Å, its initial-state shift in r²SCAN, and the change in that from the perfect film, in eV", "rows": ["O 141 (Ga2Zn, was InGa2Zn) 2.09 0.00 -0.37", "Zn 65 (6 O) 2.37 -0.17 0.01", "Zn 54 (4 O) 2.48 -0.21 0.06", "Ga 42 (4 O) 2.63 -0.19 -0.14", "O 84 (InZn3) 2.65 -0.30 -0.01", "O 135 (InGaZn) 2.71 0.07 0.16", "Zn 53 (5 O) 2.81 -0.10 -0.13", "O 72 (GaZn3) 2.94 -0.10 -0.04", "O 81 (In3Zn) 2.98 0.27 -0.03", "O 117 (GaZn2) 3.02 -0.45 0.05", "In 15 (5 O) 3.05 0.40 0.11", "O 125 (In2Ga) 3.30 0.38 -0.06", "In 5 (4 O) 3.42 0.00 -0.13", "Zn 61 (4 O) 3.61 -0.01 0.01", "O 107 (InGaZn2) 3.62 0.09 0.05", "Ga 41 (4 O) 3.63 0.00 0.12", "O 102 (In3Zn2) 3.64 -0.13 0.14", "O 123 (In4) 3.72 0.20 0.06", "O 155 (In3Zn) 3.86 -0.17 -0.11", "O 138 (In2GaZn) 3.92 0.72 0.08", "O 94 (Ga2Zn) 3.99 0.06 -0.09"]}, "initial-state_shifts_in_r²SCAN_of_the_cell's_95_O_other_than_a_hydroxyl's": {"mean_change_from_the_perfect_film_of_the_13_within_4_Å_eV": -0.01, "greatest_eV": {"here": 0.78, "at_the_same_sites_in_the_perfect_film": 0.7}, "number_over_+0.8_eV": {"here": 0, "at_the_same_sites_in_the_perfect_film": 0}}, "rough_addition_to_the_shifts_beside_the_defect_if_it_were_alone,_with_no_background_or_free_carriers,_as_a_point_charge_in_the_film's_calculated_static_permittivity_eV": 0.21, "mean_seconds_for_one_hole_on_16_vCPUs,_with_the_last_two_starting_from_r²SCAN's_orbitals": {"the start in PBEsol": 270, "r²SCAN": 466, "LAK": 532, "HSE06": 2860}, "run_times": ["r²SCAN ground state, with core levels and field gradients, in VASP, 2 runs (168 to 169 atoms): 680 to 689 s each on 16 vCPUs (AMD EPYC).", "single points with a core hole in r²SCAN, then LAK, then HSE06, in VASP, 2 runs (169 atoms): 3,314 to 4,949 s each on 16 vCPUs (AMD EPYC).", "LAK ground state, with core levels and field gradients, in VASP (169 atoms): 1,163 s on 16 vCPUs (AMD EPYC).", "HSE06 ground state, with core levels and field gradients, in VASP (169 atoms): 2,636 s on 16 vCPUs (Intel Xeon)."]}